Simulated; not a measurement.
{"material": "Rh₂Ge on AlGaN₂(0001)", "family": "contacts to nitride semiconductors", "design": {"semiconductor": "AlGaN2", "face": "(0001)", "contact": "Rh2Ge"}, "name": "Rh₂Ge on AlGaN₂(0001)", "semiconductor": "AlGaN2", "semiconductor_face": "(0001)", "contact": "Rh2Ge", "contact_structure": "Co₂Si type", "contact_space_group": "Pnma", "spin": "none, so any magnetic order is left out", "terminating_element": null, "segregated_element": null, "method": "Periodic cells of alternating semiconductor and contact, each with two interfaces and its own orientation of the contact, which takes the strain. The learned potential PET-MAD chose each cell's endings and arrangement. Our DFT code then relaxed all but the semiconductor's middle in r²SCAN (PAW, 480 eV). A barrier joins r²SCAN's Fermi level to the bulk's HSE06 band edges through the electrostatic potential in that middle, with spin–orbit coupling in the valence edge. It is the named face's, and the interface energy is the mean of that face's and the opposite one's. The interface energy is against the bulk semiconductor and the strained contact, whose strain energy is the learned potential's, at the chemical potentials given, which are in the middle of any range that is left free, and against the pure element for any added atoms. That with no reservoir has each cell at the potentials that favour it least, of those that the two crystals allow with the difference between the two mixed elements held as given. A relaxation has settled once its forces are under 0.12 eV/Å and the next step promises under 0.03 eV, or once they are under 0.35 eV/Å and two steps have gained under 0.03 eV.", "check_against_measurements": {"summary": "This method failed its comparison with measurements on such contacts. Against published electron barriers of 13 contacts on GaN and AlN, it was 1.16 eV off (root mean square), though studies of n-type and p-type layers differ by more than that among themselves. Within one study, the difference between two contacts was 1.00 eV off, which is worse than the 0.42 eV of predicting none. AlGaN₂, BN, most compounds and interface energies are unchecked. That comparison came before the search was made to favour stoichiometric faces, and a rerun of most of its cases was still worse than predicting none. The calculated gaps of GaN and AlN are 3.15 and 5.61 eV, against a measured 3.43 (Liu et al., MRS Proceedings) and 6.02 (Physical Review B 82, 075208, 2010). So these values are this method's, and aren't known to be a real contact's.", "properties": {}}, "notes": ["across this face the ordered alloy is a stack of pure planes, and each face is tried with only three of its four endings, so which parent compound's layer the contact meets, and a surplus of up to a plane, needn't be a preference", "on this polar face the barrier is rough, as the potential's slope in the semiconductor's middle is followed in a straight line to the face", "every interface is clean and at 0 K; the search lets the outer 3 to 4 Å of each crystal mix, which for a reactive metal can take up most or all of the contact, as that may be only 11 Å thick", "the search is short and can miss the lowest arrangement, and the barriers have no image lowering or band bending", "the k-mesh is shifted to leave out the zone's centre, so states at a band's very edge aren't sampled; a negative barrier means that the Fermi level lies in the band, and its size is rough", "VASP supplied the band edges' small steps from the k-mesh to the true extrema, and the spin–orbit shift", "the two mixed elements' chemical potentials differ as the energies of formation of AlN and GaN do, or as nearly as the contact allows", "in choosing the cells, any more or less N than a stoichiometric face has was priced at whichever end of the semiconductor's range of chemical potentials favours it least", "AlGaN₂ is an ordered crystal, which stands for the alloy with equal parts", "the search could add or remove outer atoms, so the element that meets the contact needn't be the one that usually ends this face"], "electron_barrier_eV": 1.38, "hole_barrier_eV": 2.8, "hse06_band_gap_eV": 4.18, "interface_energy_J_per_m2": 1.82, "interface_energy_with_no_reservoir_J_per_m2": 2.06, "values_are": "means over the cells", "cells_without_a_result": 0, "barrier_standard_error_eV": 0.68, "barrier_standard_error_is": "from these cells' scatter", "chemical_potentials_against_the_elements_eV": {"Al": -2.6, "Ga": -0.65, "N": -0.65, "Rh": -0.35, "Ge": -0.7}, "cells": [{"contact_face": "(001)", "contact_strains_percent": [4.6, -0.8], "area_angstrom2": 68.5, "formula": "Al32Ga40Ge24N72Rh45", "electron_barrier_eV": 2.06, "hole_barrier_eV": 2.12, "interface_energy_J_per_m2": 1.84, "rough_electron_barrier_at_the_opposite_face_eV": 2.4, "k_mesh": [6, 2, 1], "largest_force_eV_per_angstrom": 0.073, "relaxation_settled": true, "thickest_mixed_layer_angstrom": 0.0, "contact_atoms": 69, "contact_atoms_over_3.6_angstrom_from_the_semiconductors": 49, "structure_from_the_learned_potential": {"lattice_angstrom": [[0.0, 5.448, 0.0], [-12.582, 0.0, 0.0], [-2.089, 1.433, 37.925]], "species": ["Rh", "Rh", "Rh", "Rh", "Rh", "Rh", "Ge", "Ge", "Ge", "Rh", "Rh", "Rh", "Rh", "Rh", "Rh", "Ge", "Ge", "Ge", "N", "N", "N", "N", "N", "N", "N", "N", "Ga", "Ga", "Ga", "Ga", "Ga", "Ga", "Ga", "Ga", "N", "N", "N", "N", "N", "N", "N", "N", "Al", "Al", "Al", "Al", "Al", "Al", "Al", "Al", "N", "N", "N", "N", "N", "N", "N", "N", "Ga", "Ga", "Ga", "Ga", "Ga", "Ga", "Ga", "Ga", "N", "N", "N", "N", "N", "N", "N", "N", "Al", "Al", "Al", "Al", "Al", "Al", "Al", "Al", "N", "N", "N", "N", "N", "N", "N", "N", "Ga", "Ga", "Ga", "Ga", "Ga", "Ga", "Ga", "Ga", "N", "N", "N", "N", "N", "N", "N", "N", "Al", "Al", "Al", "Al", "Al", "Al", "Al", "Al", "N", "N", "N", "N", "N", "N", "N", "N", "Ga", "Ga", "Ga", "Ga", "Ga", "Ga", "Ga", "Ga", "N", "N", "N", "N", "N", "N", "N", "N", "Al", "Al", "Al", "Al", "Al", "Al", "Al", "Al", "N", "N", "N", "N", "N", "N", "N", "N", "Ga", "Ga", "Ga", "Ga", "Ga", "Ga", "Ga", "Ga", "Rh", "Rh", "Rh", "Ge", "Ge", "Ge", "Rh", "Rh", "Rh", "Rh", "Rh", "Rh", "Ge", "Ge", "Ge", "Rh", "Rh", "Rh", "Rh", "Rh", "Rh", "Ge", "Ge", "Ge", "Rh", "Rh", "Rh", "Rh", "Rh", "Rh", "Ge", "Ge", "Ge", "Rh", "Rh", "Rh", "Rh", "Rh", "Rh", "Ge", "Ge", "Ge", "Rh", "Rh", "Rh", "Rh", "Rh", "Rh", "Ge", "Ge", "Ge"], "cartesian_positions_angstrom": [[-7.874, 4.752, -15.208], [-3.598, 4.696, -15.172], [-12.172, 4.692, -15.174], [-11.984, 1.979, -14.524], [-3.778, 1.982, -14.521], [-7.865, 2.018, -14.521], [-1.598, 0.273, -13.806], [-9.95, 0.754, -13.691], [-5.835, 0.746, -13.691], [-9.948, 3.77, -13.634], [-5.815, 3.776, -13.622], [-1.588, 2.398, -12.583], [-12.164, 0.056, -12.527], [-3.611, 0.071, -12.52], [-7.949, 0.052, -12.37], [-7.88, 3.125, -12.363], [-11.819, 3.061, -12.295], [-3.934, 3.069, -12.29], [-11.074, 2.726, -10.532], [-4.659, 2.73, -10.523], [-9.348, 0.006, -10.536], [-7.866, 2.754, -10.502], [-6.372, 0.008, -10.53], [-3.186, 5.426, -10.471], [-12.546, 5.426, -10.472], [-1.576, 2.667, -10.475], [-9.461, 1.798, -9.928], [-6.27, 1.795, -9.927], [-1.575, 4.511, -9.925], [-10.942, 4.563, -9.879], [-4.788, 4.566, -9.868], [-3.125, 1.771, -9.801], [-0.026, 1.77, -9.801], [-7.856, 4.569, -9.745], [-9.441, 1.824, -7.939], [-6.287, 1.825, -7.936], [-1.573, 4.532, -7.922], [-10.991, 4.541, -7.908], [-4.735, 4.541, -7.899], [0.002, 1.81, -7.864], [-3.148, 1.81, -7.862], [-7.864, 4.538, -7.826], [-0.002, 5.432, -7.328], [-3.144, 5.432, -7.325], [-6.286, 0.014, -7.308], [-11.002, 2.728, -7.324], [-7.864, 2.712, -7.322], [-9.442, 0.013, -7.31], [-4.726, 2.728, -7.321], [-1.574, 2.729, -7.309], [-9.441, 0.008, -5.422], [-11.006, 2.726, -5.431], [-6.289, 5.456, -5.42], [-7.865, 2.718, -5.43], [-3.146, 5.442, -5.429], [-4.724, 2.725, -5.428], [-0.001, -0.006, -5.432], [-1.574, 2.724, -5.419], [-11.011, 4.54, -4.758], [-12.58, 1.813, -4.764], [-7.865, 4.541, -4.765], [-9.438, 1.819, -4.753], [-4.718, 4.54, -4.758], [-6.292, 1.819, -4.753], [-1.573, 4.54, -4.757], [-3.148, 1.813, -4.763], [-11.009, 4.54, -2.798], [-12.582, 1.816, -2.798], [-7.864, 4.54, -2.798], [-9.436, 1.816, -2.798], [-4.718, 4.54, -2.798], [-6.291, 1.816, -2.798], [-1.573, 4.54, -2.798], [-3.145, 1.816, -2.798], [-9.436, 0.0, -2.226], [-11.009, 2.724, -2.226], [-6.291, 5.448, -2.226], [-7.864, 2.724, -2.226], [-3.145, 5.448, -2.226], [-4.718, 2.724, -2.226], [0.0, 0.0, -2.226], [-1.573, 2.724, -2.226], [-9.436, 0.0, -0.334], [-11.009, 2.724, -0.334], [-6.291, 5.448, -0.334], [-7.864, 2.724, -0.334], [-3.145, 5.448, -0.334], [-4.718, 2.724, -0.334], [0.0, 0.0, -0.334], [-1.573, 2.724, -0.334], [-11.009, 4.54, 0.334], [-12.582, 1.816, 0.334], [-7.864, 4.54, 0.334], [-9.436, 1.816, 0.334], [-4.718, 4.54, 0.334], [-6.291, 1.816, 0.334], [-1.573, 4.54, 0.334], [-3.145, 1.816, 0.334], [-11.009, 4.54, 2.3], [-12.582, 1.816, 2.3], [-7.864, 4.54, 2.3], [-9.436, 1.816, 2.3], [-4.718, 4.54, 2.3], [-6.291, 1.816, 2.3], [-1.573, 4.54, 2.3], [-3.145, 1.816, 2.3], [-9.436, 0.0, 2.872], [-11.009, 2.724, 2.872], [-6.291, 5.448, 2.872], [-7.864, 2.724, 2.872], [-3.145, 5.448, 2.872], [-4.718, 2.724, 2.872], [0.0, 0.0, 2.872], [-1.573, 2.724, 2.872], [-9.445, -0.0, 4.765], [-11.019, 2.723, 4.772], [-6.284, 5.448, 4.765], [-7.864, 2.721, 4.759], [-3.139, 5.452, 4.772], [-4.711, 2.723, 4.772], [-0.009, 0.004, 4.772], [-1.574, 2.728, 4.792], [-11.022, 4.542, 5.421], [-12.583, 1.811, 5.445], [-7.864, 4.54, 5.398], [-9.439, 1.819, 5.412], [-4.706, 4.542, 5.421], [-6.289, 1.819, 5.413], [-1.573, 4.549, 5.448], [-3.146, 1.811, 5.445], [-7.863, 4.539, 7.35], [-11.026, 4.54, 7.386], [-4.7, 4.54, 7.387], [-6.292, 1.821, 7.379], [-9.434, 1.821, 7.378], [-1.572, 4.556, 7.437], [-3.148, 1.807, 7.441], [-12.579, 1.807, 7.442], [-6.288, 5.441, 7.908], [-9.439, 5.44, 7.906], [-7.863, 2.737, 7.923], [-4.734, 2.737, 7.953], [-10.993, 2.736, 7.951], [-1.573, 2.74, 7.959], [-3.154, 5.434, 8.025], [-12.572, 5.432, 8.025], [-6.285, 5.424, 9.777], [-9.444, 5.422, 9.775], [-7.865, 2.749, 9.836], [-1.576, 2.751, 9.858], [-10.969, 2.731, 9.859], [-4.761, 2.733, 9.862], [-3.16, 5.404, 9.974], [-12.568, 5.402, 9.974], [-12.568, 1.862, 10.406], [-3.165, 1.862, 10.413], [-9.393, 1.761, 10.455], [-6.336, 1.763, 10.458], [-7.865, 4.553, 10.519], [-4.848, 4.495, 10.671], [-10.879, 4.49, 10.671], [-1.574, 4.508, 10.754], [-12.145, 0.444, 12.359], [-3.583, 0.44, 12.368], [-7.861, 0.659, 12.451], [-1.574, 1.752, 13.032], [-10.02, 1.753, 13.048], [-5.709, 1.754, 13.052], [-9.961, 4.208, 13.189], [-5.765, 4.21, 13.197], [-1.572, 4.157, 13.272], [-3.668, 2.389, 14.333], [-12.064, 2.384, 14.333], [-7.865, 2.517, 14.394], [-7.864, 4.882, 14.535], [-12.026, 4.808, 14.542], [-3.702, 4.811, 14.558], [-5.798, 0.73, 15.312], [-9.932, 0.727, 15.305], [-1.579, 0.702, 15.315], [-5.737, 3.462, 15.964], [-9.992, 3.459, 15.954], [-1.579, 3.433, 15.98], [-7.862, 2.124, 16.772], [-12.074, 2.13, 16.761], [-3.669, 2.136, 16.764], [-7.864, 5.114, 16.976], [-12.072, 5.136, 16.962], [-3.664, 5.144, 16.983], [-5.765, 1.496, 18.042], [-9.967, 1.496, 18.028], [-1.586, 1.483, 18.056], [-5.762, 4.485, 18.233], [-9.971, 4.483, 18.217], [-1.576, 4.48, 18.236], [-7.866, 3.174, 19.023], [-12.063, 3.176, 19.019], [-3.673, 3.181, 19.032], [-7.853, 0.456, 19.678], [-12.073, 0.458, 19.677], [-3.677, 0.456, 19.746], [-5.756, 1.751, 20.499], [-9.965, 1.77, 20.465], [-1.595, 1.753, 20.506], [-5.767, 4.205, 20.68], [-9.963, 4.236, 20.662], [-1.585, 4.205, 20.68], [-7.877, 2.378, 21.742], [-12.05, 2.378, 21.748], [-3.68, 2.469, 21.8], [-7.864, 4.842, 21.909], [-12.069, 4.841, 21.902], [-3.681, 4.853, 22.071]]}, "structure_relaxed_in_r2scan": {"lattice_angstrom": [[0.0, 5.448, 0.0], [-12.582, 0.0, 0.0], [-2.093, 1.43, 37.941]], "species": ["Rh", "Rh", "Rh", "Rh", "Rh", "Rh", "Ge", "Ge", "Ge", "Rh", "Rh", "Rh", "Rh", "Rh", "Rh", "Ge", "Ge", "Ge", "N", "N", "N", "N", "N", "N", "N", "N", "Ga", "Ga", "Ga", "Ga", "Ga", "Ga", "Ga", "Ga", "N", "N", "N", "N", "N", "N", "N", "N", "Al", "Al", "Al", "Al", "Al", "Al", "Al", "Al", "N", "N", "N", "N", "N", "N", "N", "N", "Ga", "Ga", "Ga", "Ga", "Ga", "Ga", "Ga", "Ga", "N", "N", "N", "N", "N", "N", "N", "N", "Al", "Al", "Al", "Al", "Al", "Al", "Al", "Al", "N", "N", "N", "N", "N", "N", "N", "N", "Ga", "Ga", "Ga", "Ga", "Ga", "Ga", "Ga", "Ga", "N", "N", "N", "N", "N", "N", "N", "N", "Al", "Al", "Al", "Al", "Al", "Al", "Al", "Al", "N", "N", "N", "N", "N", "N", "N", "N", "Ga", "Ga", "Ga", "Ga", "Ga", "Ga", "Ga", "Ga", "N", "N", "N", "N", "N", "N", "N", "N", "Al", "Al", "Al", "Al", "Al", "Al", "Al", "Al", "N", "N", "N", "N", "N", "N", "N", "N", "Ga", "Ga", "Ga", "Ga", "Ga", "Ga", "Ga", "Ga", "Rh", "Rh", "Rh", "Ge", "Ge", "Ge", "Rh", "Rh", "Rh", "Rh", "Rh", "Rh", "Ge", "Ge", "Ge", "Rh", "Rh", "Rh", "Rh", "Rh", "Rh", "Ge", "Ge", "Ge", "Rh", "Rh", "Rh", "Rh", "Rh", "Rh", "Ge", "Ge", "Ge", "Rh", "Rh", "Rh", "Rh", "Rh", "Rh", "Ge", "Ge", "Ge", "Rh", "Rh", "Rh", "Rh", "Rh", "Rh", "Ge", "Ge", "Ge"], "cartesian_positions_angstrom": [[-7.87, 4.733, -15.23], [-3.566, 4.656, -15.165], [-12.185, 4.653, -15.164], [-11.934, 1.965, -14.502], [-3.81, 1.968, -14.501], [-7.869, 2.01, -14.508], [-1.58, 0.306, -13.826], [-9.912, 0.744, -13.729], [-5.835, 0.741, -13.732], [-9.921, 3.791, -13.638], [-5.823, 3.79, -13.633], [-1.578, 2.425, -12.582], [-12.156, 0.055, -12.525], [-3.585, 0.064, -12.524], [-7.887, 0.035, -12.336], [-7.872, 3.112, -12.363], [-11.78, 3.051, -12.304], [-3.955, 3.058, -12.304], [-11.079, 2.733, -10.52], [-4.653, 2.736, -10.519], [-9.353, 0.015, -10.521], [-7.866, 2.753, -10.494], [-6.378, 0.016, -10.519], [-3.185, 5.43, -10.457], [-12.545, 5.43, -10.457], [-1.575, 2.672, -10.476], [-9.465, 1.804, -9.926], [-6.267, 1.804, -9.926], [-1.575, 4.517, -9.926], [-10.945, 4.568, -9.88], [-4.786, 4.57, -9.878], [-3.123, 1.774, -9.805], [-0.028, 1.774, -9.804], [-7.864, 4.566, -9.75], [-9.441, 1.825, -7.928], [-6.288, 1.826, -7.928], [-1.573, 4.532, -7.91], [-10.989, 4.542, -7.896], [-4.74, 4.542, -7.895], [0.001, 1.813, -7.855], [-3.149, 1.813, -7.855], [-7.865, 4.536, -7.821], [-0.001, 5.433, -7.328], [-3.146, 5.434, -7.328], [-6.287, 0.014, -7.31], [-11.002, 2.73, -7.321], [-7.864, 2.714, -7.319], [-9.442, 0.013, -7.31], [-4.727, 2.73, -7.321], [-1.574, 2.729, -7.307], [-9.44, 0.008, -5.416], [-11.005, 2.725, -5.423], [-6.288, 5.456, -5.416], [-7.864, 2.718, -5.422], [-3.146, 5.442, -5.426], [-4.723, 2.726, -5.423], [0.0, -0.006, -5.426], [-1.573, 2.724, -5.413], [-11.01, 4.54, -4.761], [-12.58, 1.812, -4.767], [-7.864, 4.541, -4.768], [-9.437, 1.819, -4.756], [-4.718, 4.54, -4.761], [-6.291, 1.819, -4.756], [-1.573, 4.54, -4.761], [-3.148, 1.813, -4.767], [-11.009, 4.54, -2.798], [-12.582, 1.816, -2.798], [-7.864, 4.54, -2.798], [-9.436, 1.816, -2.798], [-4.718, 4.54, -2.798], [-6.291, 1.816, -2.798], [-1.573, 4.54, -2.798], [-3.145, 1.816, -2.798], [-9.436, 0.0, -2.226], [-11.009, 2.724, -2.226], [-6.291, 5.448, -2.226], [-7.864, 2.724, -2.226], [-3.145, 5.448, -2.226], [-4.718, 2.724, -2.226], [0.0, 0.0, -2.226], [-1.573, 2.724, -2.226], [-9.436, 0.0, -0.334], [-11.009, 2.724, -0.334], [-6.291, 5.448, -0.334], [-7.864, 2.724, -0.334], [-3.145, 5.448, -0.334], [-4.718, 2.724, -0.334], [0.0, 0.0, -0.334], [-1.573, 2.724, -0.334], [-11.009, 4.54, 0.334], [-12.582, 1.816, 0.334], [-7.864, 4.54, 0.334], [-9.436, 1.816, 0.334], [-4.718, 4.54, 0.334], [-6.291, 1.816, 0.334], [-1.573, 4.54, 0.334], [-3.145, 1.816, 0.334], [-11.009, 4.54, 2.3], [-12.582, 1.816, 2.3], [-7.864, 4.54, 2.3], [-9.436, 1.816, 2.3], [-4.718, 4.54, 2.3], [-6.291, 1.816, 2.3], [-1.573, 4.54, 2.3], [-3.145, 1.816, 2.3], [-9.436, 0.0, 2.872], [-11.009, 2.724, 2.872], [-6.291, 5.448, 2.872], [-7.864, 2.724, 2.872], [-3.145, 5.448, 2.872], [-4.718, 2.724, 2.872], [0.0, 0.0, 2.872], [-1.573, 2.724, 2.872], [-9.443, 0.0, 4.761], [-11.016, 2.722, 4.766], [-6.285, 5.448, 4.762], [-7.864, 2.72, 4.756], [-3.14, 5.452, 4.767], [-4.712, 2.722, 4.766], [-0.007, 0.004, 4.767], [-1.574, 2.727, 4.782], [-11.02, 4.54, 5.421], [-12.583, 1.812, 5.446], [-7.864, 4.538, 5.404], [-9.438, 1.819, 5.418], [-4.708, 4.54, 5.422], [-6.29, 1.819, 5.419], [-1.574, 4.546, 5.446], [-3.146, 1.812, 5.446], [-7.864, 4.537, 7.349], [-11.024, 4.54, 7.375], [-4.706, 4.539, 7.377], [-6.294, 1.82, 7.377], [-9.435, 1.821, 7.376], [-1.574, 4.551, 7.417], [-3.151, 1.809, 7.424], [-12.58, 1.809, 7.423], [-6.29, 5.439, 7.921], [-9.44, 5.44, 7.918], [-7.865, 2.735, 7.944], [-4.733, 2.736, 7.965], [-10.997, 2.736, 7.962], [-1.575, 2.737, 7.972], [-3.154, 5.432, 8.02], [-12.575, 5.432, 8.02], [-6.287, 5.418, 9.781], [-9.444, 5.419, 9.778], [-7.866, 2.744, 9.848], [-1.576, 2.743, 9.865], [-10.972, 2.732, 9.86], [-4.759, 2.731, 9.865], [-3.16, 5.397, 9.939], [-12.572, 5.398, 9.938], [-12.567, 1.842, 10.422], [-3.165, 1.84, 10.426], [-9.403, 1.757, 10.473], [-6.329, 1.757, 10.476], [-7.867, 4.549, 10.556], [-4.832, 4.502, 10.691], [-10.898, 4.502, 10.687], [-1.575, 4.513, 10.766], [-12.146, 0.475, 12.401], [-3.585, 0.473, 12.407], [-7.866, 0.664, 12.469], [-1.576, 1.782, 13.068], [-10.019, 1.774, 13.077], [-5.711, 1.77, 13.086], [-9.959, 4.211, 13.182], [-5.769, 4.211, 13.196], [-1.576, 4.169, 13.288], [-3.68, 2.432, 14.356], [-12.051, 2.431, 14.348], [-7.864, 2.524, 14.414], [-7.865, 4.883, 14.531], [-12.025, 4.844, 14.551], [-3.704, 4.845, 14.564], [-5.8, 0.734, 15.326], [-9.928, 0.734, 15.314], [-1.577, 0.707, 15.324], [-5.735, 3.448, 15.992], [-9.995, 3.453, 15.975], [-1.577, 3.414, 16.006], [-7.858, 2.118, 16.785], [-12.074, 2.128, 16.768], [-3.664, 2.129, 16.78], [-7.862, 5.122, 16.982], [-12.074, 5.15, 16.981], [-3.661, 5.152, 16.999], [-5.764, 1.478, 18.089], [-9.963, 1.478, 18.054], [-1.581, 1.461, 18.103], [-5.76, 4.473, 18.236], [-9.969, 4.473, 18.218], [-1.578, 4.46, 18.239], [-7.87, 3.181, 19.022], [-12.054, 3.178, 19.026], [-3.674, 3.175, 19.048], [-7.858, 0.46, 19.692], [-12.065, 0.46, 19.69], [-3.674, 0.453, 19.752], [-5.755, 1.717, 20.544], [-9.962, 1.762, 20.487], [-1.592, 1.717, 20.552], [-5.769, 4.175, 20.677], [-9.962, 4.223, 20.666], [-1.578, 4.173, 20.678], [-7.868, 2.385, 21.729], [-12.058, 2.377, 21.732], [-3.677, 2.472, 21.804], [-7.855, 4.838, 21.915], [-12.072, 4.833, 21.912], [-3.676, 4.836, 22.049]]}}, {"contact_face": "(100)", "contact_strains_percent": [3.8, -4.9], "area_angstrom2": 60.0, "formula": "Al28Ga35Ge24N62Rh42", "electron_barrier_eV": 0.7, "hole_barrier_eV": 3.49, "interface_energy_J_per_m2": 1.79, "rough_electron_barrier_at_the_opposite_face_eV": 2.03, "k_mesh": [4, 4, 1], "largest_force_eV_per_angstrom": 0.083, "relaxation_settled": true, "thickest_mixed_layer_angstrom": 0.0, "contact_atoms": 66, "contact_atoms_over_3.6_angstrom_from_the_semiconductors": 48, "structure_from_the_learned_potential": {"lattice_angstrom": [[-1.573, 8.172, 0.0], [-6.291, -5.448, 0.0], [-0.432, -0.818, 39.256]], "species": ["Ge", "Ge", "Rh", "Rh", "Rh", "Rh", "Rh", "Rh", "Rh", "Rh", "Ge", "Ge", "Ge", "Ge", "N", "N", "N", "N", "N", "N", "N", "Ga", "Ga", "Ga", "Ga", "Ga", "Ga", "Ga", "N", "N", "N", "N", "N", "N", "N", "Al", "Al", "Al", "Al", "Al", "Al", "Al", "N", "N", "N", "N", "N", "N", "N", "Ga", "Ga", "Ga", "Ga", "Ga", "Ga", "Ga", "N", "N", "N", "N", "N", "N", "N", "Al", "Al", "Al", "Al", "Al", "Al", "Al", "N", "N", "N", "N", "N", "N", "N", "Ga", "Ga", "Ga", "Ga", "Ga", "Ga", "Ga", "N", "N", "N", "N", "N", "N", "N", "Al", "Al", "Al", "Al", "Al", "Al", "Al", "N", "N", "N", "N", "N", "N", "N", "Ga", "Ga", "Ga", "Ga", "Ga", "Ga", "Ga", "Al", "N", "N", "N", "N", "N", "N", "N", "Al", "Al", "Al", "Al", "Al", "Al", "N", "N", "N", "N", "N", "N", "Ga", "Ga", "Ga", "Ga", "Ga", "Ga", "Ga", "Rh", "Rh", "Ge", "Ge", "Ge", "Ge", "Rh", "Rh", "Rh", "Rh", "Rh", "Rh", "Rh", "Rh", "Ge", "Ge", "Ge", "Ge", "Rh", "Rh", "Rh", "Rh", "Rh", "Rh", "Rh", "Rh", "Ge", "Ge", "Ge", "Ge", "Rh", "Rh", "Rh", "Rh", "Rh", "Rh", "Rh", "Rh", "Ge", "Ge", "Ge", "Ge", "Rh", "Rh", "Rh", "Rh", "Rh", "Rh", "Rh", "Rh", "Ge", "Ge"], "cartesian_positions_angstrom": [[-4.952, -4.203, -15.204], [-5.47, -0.071, -15.08], [-1.694, 4.957, -14.848], [-0.905, 0.928, -14.423], [-4.454, 4.131, -13.985], [-5.915, -2.069, -13.744], [-6.453, 1.775, -13.725], [-2.056, 3.11, -12.701], [-2.949, -0.014, -12.552], [-2.957, 5.686, -12.488], [-4.414, 2.208, -12.421], [-3.96, -2.324, -12.424], [-6.774, -0.259, -12.362], [-0.478, -0.191, -12.326], [-4.625, -2.705, -10.594], [-1.606, 2.746, -10.582], [-4.714, 2.662, -10.531], [-0.036, 0.026, -10.489], [-6.327, -0.042, -10.498], [-3.146, 0.006, -10.469], [-3.135, 5.478, -10.416], [-6.285, -3.558, -9.986], [-6.309, 1.804, -9.886], [-4.687, 4.496, -9.876], [-4.709, -0.897, -9.862], [-3.103, 1.806, -9.838], [-1.614, 4.5, -9.797], [-1.614, -0.905, -9.77], [-6.283, -3.618, -7.973], [-6.297, 1.812, -7.926], [-4.719, 4.525, -7.913], [-4.722, -0.906, -7.906], [-3.14, 1.815, -7.883], [-1.575, 4.533, -7.861], [-1.576, -0.903, -7.842], [-6.285, -5.429, -7.334], [-4.72, -2.729, -7.34], [-4.72, 2.717, -7.322], [-6.294, 0.001, -7.314], [-1.56, 2.714, -7.314], [-3.152, 5.441, -7.299], [-3.154, 0.004, -7.295], [-4.721, -2.724, -5.445], [-6.292, 0.004, -5.428], [-3.152, 0.0, -5.414], [-4.721, 2.723, -5.433], [0.005, 0.008, -5.44], [-1.568, 2.718, -5.427], [-3.15, 5.445, -5.416], [-6.287, -3.631, -4.756], [-1.573, 4.538, -4.759], [-4.722, -0.911, -4.757], [-6.292, 1.818, -4.758], [-1.57, -0.904, -4.762], [-3.147, 1.819, -4.757], [-4.724, 4.539, -4.758], [-6.291, -3.632, -2.798], [-1.573, 4.54, -2.798], [-4.718, -0.908, -2.798], [-6.291, 1.816, -2.798], [-1.573, -0.908, -2.798], [-3.145, 1.816, -2.798], [-4.718, 4.54, -2.798], [-4.718, -2.724, -2.226], [-6.291, 0.0, -2.226], [-3.145, 0.0, -2.226], [-4.718, 2.724, -2.226], [0.0, 0.0, -2.226], [-1.573, 2.724, -2.226], [-3.145, 5.448, -2.226], [-4.718, -2.724, -0.334], [-6.291, 0.0, -0.334], [-3.145, 0.0, -0.334], [-4.718, 2.724, -0.334], [0.0, 0.0, -0.334], [-1.573, 2.724, -0.334], [-3.145, 5.448, -0.334], [-6.291, -3.632, 0.334], [-1.573, 4.54, 0.334], [-4.718, -0.908, 0.334], [-6.291, 1.816, 0.334], [-1.573, -0.908, 0.334], [-3.145, 1.816, 0.334], [-4.718, 4.54, 0.334], [-6.291, -3.632, 2.3], [-1.573, 4.54, 2.3], [-4.718, -0.908, 2.3], [-6.291, 1.816, 2.3], [-1.573, -0.908, 2.3], [-3.145, 1.816, 2.3], [-4.718, 4.54, 2.3], [-4.718, -2.724, 2.872], [-6.291, 0.0, 2.872], [-3.145, 0.0, 2.872], [-4.718, 2.724, 2.872], [0.0, 0.0, 2.872], [-1.573, 2.724, 2.872], [-3.145, 5.448, 2.872], [-4.723, -2.722, 4.855], [-6.307, 0.011, 4.767], [-3.129, 0.008, 4.77], [-4.719, 2.706, 4.774], [-0.007, -0.012, 4.768], [-1.589, 2.734, 4.768], [-3.124, 5.452, 4.767], [-6.352, -3.663, 5.384], [-1.566, 4.537, 5.456], [-4.721, -0.838, 5.376], [-6.303, 1.818, 5.444], [-1.572, -0.916, 5.448], [-3.14, 1.816, 5.447], [-4.662, 4.516, 5.367], [-4.719, -2.718, 7.4], [-1.564, -0.904, 7.412], [-1.574, 4.522, 7.422], [-4.728, -0.888, 7.378], [-6.293, 1.807, 7.41], [-6.302, -3.64, 7.395], [-4.696, 4.554, 7.37], [-3.137, 1.812, 7.418], [-4.722, 2.736, 7.933], [-3.145, -0.016, 7.98], [-1.564, 2.718, 8.034], [-7.853, 2.725, 8.008], [-3.127, 5.461, 8.004], [-6.307, -0.015, 8.012], [-4.739, 2.813, 9.794], [-3.172, -0.036, 9.853], [-3.142, 5.48, 9.888], [-6.256, -5.43, 9.894], [-6.333, -0.046, 9.897], [-1.574, 2.68, 9.937], [-3.246, 1.793, 10.467], [-6.251, 1.807, 10.558], [-4.68, 4.562, 10.582], [-1.56, -0.853, 10.633], [-1.614, 4.502, 10.718], [-6.401, -3.718, 10.841], [-4.737, -0.742, 10.768], [-4.578, -2.713, 12.246], [-5.05, 1.347, 12.722], [-2.703, 1.975, 12.938], [-3.803, 5.988, 12.994], [-6.718, 3.142, 13.079], [-6.02, -0.872, 13.222], [-1.242, 0.068, 13.068], [-2.116, 4.286, 13.236], [-4.649, 3.728, 14.208], [-3.757, -0.604, 14.213], [-6.416, -3.092, 14.411], [-7.217, 1.07, 14.477], [-2.743, 1.834, 15.312], [-3.448, 5.903, 15.448], [-5.068, 1.446, 15.588], [-4.281, -2.682, 15.582], [-1.862, 4.084, 15.847], [-1.101, 0.051, 15.732], [-5.827, -0.831, 16.139], [-6.648, 3.232, 16.198], [-3.23, -0.358, 16.999], [-4.026, 3.671, 17.02], [-1.482, 6.306, 17.284], [-0.744, 2.253, 17.243], [-5.207, 1.358, 18.072], [-4.414, -2.72, 18.028], [-2.855, 1.816, 18.37], [-3.645, 5.905, 18.332], [-6.028, -0.927, 18.631], [-6.816, 3.19, 18.655], [-2.071, 4.094, 19.016], [-1.276, 0.001, 18.962], [-3.882, -0.514, 19.774], [-4.669, 3.593, 19.75], [-7.203, 0.968, 20.019], [-6.385, -3.078, 20.018], [-2.694, 1.877, 20.828], [-3.491, 5.904, 20.792], [-5.032, 1.383, 21.0], [-4.249, -2.659, 21.181], [-1.914, 4.143, 21.536], [-1.145, 0.032, 21.402], [-5.865, -0.866, 21.76], [-6.645, 3.206, 21.642], [-3.16, -0.397, 22.632], [-4.087, 3.711, 22.52], [-1.622, 6.427, 22.844], [-0.741, 2.163, 22.81], [-5.179, 1.33, 23.395], [-4.361, -2.734, 23.633], [-2.905, 1.811, 24.076], [-3.688, 6.006, 24.281]]}, "structure_relaxed_in_r2scan": {"lattice_angstrom": [[-1.573, 8.172, 0.0], [-6.291, -5.448, 0.0], [-0.399, -0.794, 39.223]], "species": ["Ge", "Ge", "Rh", "Rh", "Rh", "Rh", "Rh", "Rh", "Rh", "Rh", "Ge", "Ge", "Ge", "Ge", "N", "N", "N", "N", "N", "N", "N", "Ga", "Ga", "Ga", "Ga", "Ga", "Ga", "Ga", "N", "N", "N", "N", "N", "N", "N", "Al", "Al", "Al", "Al", "Al", "Al", "Al", "N", "N", "N", "N", "N", "N", "N", "Ga", "Ga", "Ga", "Ga", "Ga", "Ga", "Ga", "N", "N", "N", "N", "N", "N", "N", "Al", "Al", "Al", "Al", "Al", "Al", "Al", "N", "N", "N", "N", "N", "N", "N", "Ga", "Ga", "Ga", "Ga", "Ga", "Ga", "Ga", "N", "N", "N", "N", "N", "N", "N", "Al", "Al", "Al", "Al", "Al", "Al", "Al", "N", "N", "N", "N", "N", "N", "N", "Ga", "Ga", "Ga", "Ga", "Ga", "Ga", "Ga", "Al", "N", "N", "N", "N", "N", "N", "N", "Al", "Al", "Al", "Al", "Al", "Al", "N", "N", "N", "N", "N", "N", "Ga", "Ga", "Ga", "Ga", "Ga", "Ga", "Ga", "Rh", "Rh", "Ge", "Ge", "Ge", "Ge", "Rh", "Rh", "Rh", "Rh", "Rh", "Rh", "Rh", "Rh", "Ge", "Ge", "Ge", "Ge", "Rh", "Rh", "Rh", "Rh", "Rh", "Rh", "Rh", "Rh", "Ge", "Ge", "Ge", "Ge", "Rh", "Rh", "Rh", "Rh", "Rh", "Rh", "Rh", "Rh", "Ge", "Ge", "Ge", "Ge", "Rh", "Rh", "Rh", "Rh", "Rh", "Rh", "Rh", "Rh", "Ge", "Ge"], "cartesian_positions_angstrom": [[-4.976, -4.199, -15.166], [-5.413, -0.069, -15.028], [-1.7, 4.942, -14.892], [-0.94, 0.931, -14.402], [-4.452, 4.17, -13.957], [-5.909, -2.07, -13.765], [-6.518, 1.723, -13.67], [-2.084, 3.084, -12.722], [-2.979, -0.02, -12.554], [-2.881, 5.756, -12.521], [-4.468, 2.274, -12.412], [-3.961, -2.315, -12.426], [-6.745, -0.313, -12.346], [-0.518, -0.112, -12.304], [-4.613, -2.705, -10.58], [-1.608, 2.749, -10.55], [-4.722, 2.66, -10.51], [-0.043, 0.04, -10.47], [-6.327, -0.06, -10.48], [-3.154, 0.002, -10.451], [-3.125, 5.477, -10.41], [-6.282, -3.545, -9.978], [-6.32, 1.796, -9.896], [-4.676, 4.501, -9.879], [-4.706, -0.905, -9.852], [-3.105, 1.802, -9.841], [-1.621, 4.501, -9.792], [-1.621, -0.911, -9.772], [-6.28, -3.614, -7.951], [-6.299, 1.81, -7.92], [-4.716, 4.527, -7.898], [-4.721, -0.908, -7.884], [-3.141, 1.814, -7.868], [-1.575, 4.534, -7.841], [-1.576, -0.901, -7.83], [-6.284, -5.428, -7.338], [-4.717, -2.729, -7.336], [-4.721, 2.717, -7.327], [-6.294, 0.0, -7.313], [-1.56, 2.715, -7.315], [-3.151, 5.442, -7.3], [-3.153, 0.005, -7.296], [-4.718, -2.725, -5.432], [-6.29, 0.004, -5.417], [-3.15, 0.0, -5.406], [-4.721, 2.722, -5.426], [0.006, 0.007, -5.432], [-1.567, 2.717, -5.417], [-3.149, 5.446, -5.407], [-6.286, -3.632, -4.761], [-1.572, 4.537, -4.765], [-4.721, -0.911, -4.762], [-6.292, 1.818, -4.763], [-1.568, -0.905, -4.768], [-3.146, 1.818, -4.763], [-4.722, 4.538, -4.764], [-6.291, -3.632, -2.798], [-1.573, 4.54, -2.798], [-4.718, -0.908, -2.798], [-6.291, 1.816, -2.798], [-1.573, -0.908, -2.798], [-3.145, 1.816, -2.798], [-4.718, 4.54, -2.798], [-4.718, -2.724, -2.226], [-6.291, 0.0, -2.226], [-3.145, 0.0, -2.226], [-4.718, 2.724, -2.226], [0.0, 0.0, -2.226], [-1.573, 2.724, -2.226], [-3.145, 5.448, -2.226], [-4.718, -2.724, -0.334], [-6.291, 0.0, -0.334], [-3.145, 0.0, -0.334], [-4.718, 2.724, -0.334], [0.0, 0.0, -0.334], [-1.573, 2.724, -0.334], [-3.145, 5.448, -0.334], [-6.291, -3.632, 0.334], [-1.573, 4.54, 0.334], [-4.718, -0.908, 0.334], [-6.291, 1.816, 0.334], [-1.573, -0.908, 0.334], [-3.145, 1.816, 0.334], [-4.718, 4.54, 0.334], [-6.291, -3.632, 2.3], [-1.573, 4.54, 2.3], [-4.718, -0.908, 2.3], [-6.291, 1.816, 2.3], [-1.573, -0.908, 2.3], [-3.145, 1.816, 2.3], [-4.718, 4.54, 2.3], [-4.718, -2.724, 2.872], [-6.291, 0.0, 2.872], [-3.145, 0.0, 2.872], [-4.718, 2.724, 2.872], [0.0, 0.0, 2.872], [-1.573, 2.724, 2.872], [-3.145, 5.448, 2.872], [-4.723, -2.724, 4.81], [-6.303, 0.002, 4.766], [-3.135, 0.002, 4.768], [-4.717, 2.71, 4.772], [-0.003, -0.009, 4.767], [-1.58, 2.727, 4.766], [-3.128, 5.45, 4.766], [-6.331, -3.654, 5.403], [-1.569, 4.532, 5.459], [-4.722, -0.865, 5.394], [-6.299, 1.811, 5.446], [-1.57, -0.914, 5.451], [-3.138, 1.813, 5.45], [-4.681, 4.526, 5.381], [-4.72, -2.722, 7.551], [-1.565, -0.906, 7.404], [-1.578, 4.516, 7.413], [-4.729, -0.9, 7.386], [-6.292, 1.799, 7.398], [-6.298, -3.639, 7.403], [-4.703, 4.554, 7.37], [-3.136, 1.809, 7.404], [-4.719, 2.725, 7.942], [-3.144, -0.012, 7.999], [-1.573, 2.714, 8.064], [-7.851, 2.715, 8.021], [-3.123, 5.459, 8.018], [-6.314, -0.019, 8.031], [-4.737, 2.814, 9.786], [-3.183, -0.03, 9.856], [-3.145, 5.474, 9.885], [-6.248, -5.45, 9.886], [-6.341, -0.055, 9.898], [-1.582, 2.666, 9.952], [-3.263, 1.793, 10.524], [-6.243, 1.801, 10.569], [-4.701, 4.567, 10.583], [-1.568, -0.858, 10.632], [-1.617, 4.493, 10.749], [-6.45, -3.772, 10.919], [-4.742, -0.701, 10.834], [-4.572, -2.717, 12.245], [-5.008, 1.351, 12.715], [-2.658, 2.004, 12.967], [-3.768, 5.984, 13.007], [-6.698, 3.142, 13.12], [-6.002, -0.857, 13.298], [-1.237, 0.077, 13.007], [-2.078, 4.299, 13.245], [-4.614, 3.746, 14.161], [-3.727, -0.621, 14.167], [-6.412, -3.136, 14.36], [-7.213, 1.104, 14.435], [-2.771, 1.853, 15.328], [-3.442, 5.92, 15.461], [-5.09, 1.453, 15.582], [-4.271, -2.697, 15.527], [-1.857, 4.101, 15.872], [-1.09, 0.067, 15.721], [-5.801, -0.839, 16.096], [-6.637, 3.243, 16.213], [-3.21, -0.334, 16.999], [-4.012, 3.682, 17.027], [-1.482, 6.286, 17.273], [-0.766, 2.245, 17.205], [-5.213, 1.371, 18.069], [-4.405, -2.71, 17.982], [-2.853, 1.815, 18.347], [-3.642, 5.908, 18.348], [-6.037, -0.917, 18.578], [-6.818, 3.205, 18.663], [-2.066, 4.091, 19.04], [-1.276, -0.009, 18.972], [-3.913, -0.526, 19.772], [-4.663, 3.614, 19.739], [-7.21, 0.972, 20.015], [-6.394, -3.046, 19.991], [-2.695, 1.882, 20.789], [-3.483, 5.905, 20.84], [-5.04, 1.379, 20.98], [-4.263, -2.648, 21.104], [-1.907, 4.136, 21.566], [-1.154, 0.033, 21.404], [-5.87, -0.864, 21.782], [-6.651, 3.221, 21.606], [-3.149, -0.338, 22.687], [-4.082, 3.679, 22.515], [-1.628, 6.472, 22.864], [-0.758, 2.122, 22.787], [-5.24, 1.377, 23.374], [-4.344, -2.745, 23.528], [-2.939, 1.836, 24.065], [-3.701, 6.01, 24.315]]}}], "notes_on_the_results": {"notes": ["the search could add or remove atoms at the chemical potentials given, as if from a reservoir, and the interface energy includes what that gained; had the two crystals been their only source, with pure elements left over or the alloy's proportions shifted, the same cells would give 2.06 J/m², or less if those elements reacted in turn"]}, "run_times": ["structure search with the learned potential PET-MAD, 2 runs (191 to 213 atoms): 753 to 903 s each on 16 vCPUs (Intel Xeon).", "r²SCAN relaxation in our DFT code, 2 runs (191 to 213 atoms): 432 to 708 s each on 16 vCPUs (AMD EPYC).", "r²SCAN single point in our DFT code (213 atoms): 2,271 s on 16 vCPUs (Intel Xeon).", "r²SCAN single point in our DFT code (191 atoms): 377 s on 16 vCPUs (AMD EPYC)."]}